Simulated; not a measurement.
{"formula": "RbLiPuO3", "space_group": "P2_1/m", "property": "relaxed structure and formation energy", "method": {"name": "r²SCAN+U (U = 1 eV on Pu)", "program": "dft", "known_error": "On 18 oxides and halides of Np and Pu in our tests, each left out of the fit of its elements' energies, it missed measured formation enthalpies by 0.04 eV per atom on average, but, partly against estimated enthalpies, it put some halides 0.05 to 0.27 too low."}, "notes": ["A learned potential took the relaxation's first steps, and DFT finished it. No distortion of lower symmetry was looked for, except any that an order of spins or orbitals brings, so the crystal may be unstable against one.", "The values with spin–orbit coupling rest on a further run, with no atom moved and the spins started along c. All the others leave it out.", "The hull is built from a list of measured and predicted phases of these elements, in the same method. Most of those were relaxed by a learned potential and then loosely by DFT, which in a few left the potential's cell as it was.", "The energies of the metals with a U, and of O₂, F₂ and Cl₂, each have a shift that is fitted to measured formation enthalpies.", "The density takes Pu's mass number as 244.", "A label such as O1 counts that element's sites, in the structure's order.", "The formation energy is relative to bcc Rb, bcc Li, Pu's fitted energy and O₂'s fitted energy.", "Our list of phases has no other structure of this formula, so none was compared.", "The moments on plutonium are the spins alone, without the orbital moment, which opposes the spin and is usually as large or larger. The real moments on plutonium, and their order, may be quite different, or they may vanish.", "Plutonium has no stable isotope, so this crystal is radioactive.", "The formation energy isn't corrected for spin–orbit coupling.", "In our tests on NpO₂ and PuO₂, the gap in r²SCAN+U was 0.9 to 1.4 eV too narrow (against the measured gaps in McCleskey et al., J. Appl. Phys. 113, 013515, 2013).", "r²SCAN+U can choose the wrong magnetic order, or give one to a crystal that really has none."], "caution": "Some of these results are doubtful; see the notes after them.", "values": {"formation_energy_eV_per_atom": -2.657, "energy_above_hull_meV_per_atom": 22, "band_gap_eV": 1.38, "gap_is_direct": false, "least_direct_gap_eV": 1.53, "density_g_per_cm3": 6.29, "volume_Å3_per_atom": 16.91, "magnetic_order": "ferromagnetic", "kind_of_order_is_decided_in_this_method": false, "net_moment_μB_per_formula_unit": 4.0, "band_gap_with_spin_orbit_eV": 1.32, "dimensions_of_bonding": 3, "is_polar": false, "nearest_neighbours_Å": {"Li–O": 1.9, "Pu–O": 2.13, "Rb–O": 2.98}, "neighbours": {"Rb": "7 O at 2.98 to 3.18 Å and 1 Li at 3.12 Å [1 more O at 3.65 Å]", "Li": "4 O (1 at 1.90, 1 at 1.94 and 2 at 1.99 Å) [LiO₄, with angles of 97, 106, 126 and 127°]", "Pu": "6 O at 2.13 to 2.34 Å [PuO₆ octahedron, angles 78 to 105°]", "O1": "3 Li (1 at 1.90 and 2 at 1.99 Å), 1 Pu at 2.13 Å and 2 Rb at 3.04 Å", "O2": "1 Li at 1.94 Å, 2 Pu at 2.24 Å and 3 Rb (1 at 2.98 and 2 at 3.18 Å)", "O3": "3 Pu (1 at 2.29 and 2 at 2.34 Å) and 2 Rb at 3.06 Å"}, "shortest_distances_of_other_pairs_Å": {"Li–Li": 2.35, "Li–Pu": 2.88, "Rb–Rb": 3.56, "Pu–Pu": 3.56, "Rb–Pu": 3.92}, "lowest_mixture_of_other_formulas": [{"formula": "Rb2Li2PuO4", "space_group": "C2/m", "share_of_atoms": 0.75, "formation_energy_eV_per_atom": -2.369, "structure_is_from": "Alexandria"}, {"formula": "PuO2", "space_group": "Fm-3m", "share_of_atoms": 0.25, "formation_energy_eV_per_atom": -3.613, "structure_is_from": "the Materials Project"}], "energy_above_that_mixture_meV_per_atom": 22}, "structure": {"cell": {"a": 7.746, "b": 3.559, "c": 7.724, "beta": 107.68}, "sites": [["Rb", "2e", 0.2452, 0.25, 0.2917], ["Li", "2e", 0.906, 0.25, 0.4288], ["Pu", "2e", 0.3404, 0.25, 0.8206], ["O", "2e", 0.0595, 0.25, 0.6724], ["O", "2e", 0.6434, 0.25, 0.3496], ["O", "2e", 0.6425, 0.25, 0.978]], "relaxed_in": "r²SCAN+U (U = 1 eV on Pu)", "before_relaxation": {"source": "a calculated one from the Alexandria database", "space_group": "P2_1/m", "cell": {"a": 7.808, "b": 3.546, "c": 7.833, "beta": 108.51}, "sites": [["Rb", "2e", 0.2422, 0.25, 0.2862], ["Li", "2e", 0.9053, 0.25, 0.4275], ["Pu", "2e", 0.3437, 0.25, 0.8225], ["O", "2e", 0.0614, 0.25, 0.6756], ["O", "2e", 0.6405, 0.25, 0.3457], ["O", "2e", 0.6424, 0.25, 0.9799]]}}, "notes_on_the_results": {"notes": ["Through its 4 O, Li shares edges with 2 Li and 2 Pu, and corners with 2 Li (Li–O–Li 126°) and 1 Pu. Through its 6 O, Pu shares edges with 2 Li and 4 Pu, and a corner with 1 Li. That count leaves out Rb.", "The magnetic order is undecided, since the lowest states are too close to rank with confidence.", "Occupations of the f shells' natural orbitals, out of 1 for each spin, with U = 1 eV on Pu: Pu, majority 0.99 × 2, 0.98 × 2, 0.21, 0.15 × 2 and minority 0.14, 0.10, 0.09, 0.05, 0.04, 0.03, 0.00. These 5f orbitals are found without spin–orbit coupling, which would mix them, so the real states are combinations of them.", "The electrons with a U may settle in several states, and this is the lowest that a search found in this cell.", "The band gap is indirect, from the zone-boundary point k = (0, 0, 0.5) to a point near k = (0.48, 0.25, −0.48). Both edges of the gap belong to the majority spin. The least direct gap within one spin lies at the zone-boundary point k = (0, 0, 0.5). Here k is in the reciprocal axes of the conventional cell."]}, "run_times": {"relaxation_and_ground_state": ["The learned potential PET-OMat, first guess at the structure, which DFT may not use (12 atoms): 11 s on 4 vCPUs (Intel Xeon).", "r²SCAN+U single point, 15 runs (spin-polarised): from 13 s (12 atoms, 24 k-points, light settings) to 42 s (24 atoms, 24 k-points, light settings) on 4 vCPUs, summing to 6.5 min.", "r²SCAN+U single point, 6 runs (spin-polarised): from 15 s (24 atoms, 24 k-points, light settings) to 3.0 min (48 atoms, 60 k-points) on 16 vCPUs, summing to 6.3 min.", "r²SCAN+U search for the lowest filling of the orbitals, 2 runs (12 atoms, 12 k-points, spin-polarised, light settings): 10 to 65 s each on 4 vCPUs.", "r²SCAN+U relaxation, 2 runs (spin-polarised): 27 s (12 atoms, 48 k-points, 7 steps) and 23 min (48 atoms, 60 k-points, 6 steps) on 16 vCPUs.", "r²SCAN+U single point with band energies, 3 runs (12 atoms, 240 k-points, spin-polarised): from 36 s (bands at 15 k-points) to 53 s (bands at 42 k-points) on 16 vCPUs (Intel Xeon), summing to 2.4 min.", "r²SCAN+U single point with band energies (12 atoms, 36 k-points, bands at 22 k-points, spin-polarised): 28 s on 4 vCPUs (AMD EPYC).", "r²SCAN+U+SOC single point with band energies (12 atoms, 36 k-points, bands at 22 k-points): 85 s on 16 vCPUs (Intel Xeon).", "Together these used 9.4 vCPU-hours."]}}